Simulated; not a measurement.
{"series": "WF*, on the clean faces of conductors", "what_changes": "the face", "about": "These values are gathered from the members' own records, and the series may have further members that aren't given here. A pair of members is compared in the methods that have both. The methods disagree on it if two put it in opposite orders, each by more than any stated margin, and it's otherwise too close to tell if one is within that margin. Signs are counted likewise. A percentage is null where the mean size is within the margin. Agreement between methods doesn't show that they're right.", "quantities": [{"quantity": "the energy of W(solid) + HF(g) → WF* + 0.5 H2(g), in eV", "methods_and_checks": ["Plane-wave PAW DFT. rev-vdW-DF2 made the structures and vibrations, from starts that learned potentials proposed, and r²SCAN+rVV10, optB88-vdW and RPBE are single points on those structures. optB88-vdW is close kin to rev-vdW-DF2, so their agreement shows little, and RPBE has no dispersion, so it binds large fragments too weakly. A star marks what is adsorbed. Each fragment is alone in its cell on a clean face, where a film that grows is crowded and rough. Energies are electronic, with no zero-point energy unless they say so. Against 9 binding energies of H, O and small molecules on Ru, Rh and Ir, derived from measurements, the mean absolute error was 0.33 eV (29% of the mean size) in rev-vdW-DF2, 0.49 (43%) in r²SCAN+rVV10, 0.33 (29%) in optB88-vdW and 0.29 (25%) in RPBE. In rev-vdW-DF2, all of them were too strong. RPBE's error is mostly that of NH₃ and two alkanes, which it binds too weakly or not at all. In rev-vdW-DF2, 7 differences between them of over 0.2 eV (0.61 on average) were 25% off, and 100% had the right sign. So rev-vdW-DF2 missed our pass mark (0.2 eV and 25%, with differences under 50% off and 85% right in sign). Trends between faces are barely tested. No measured case had a halogen, a precursor or a large ligand, or was on Mo or a compound. In all 26 whole reactions that were checked against tabulated enthalpies (of metal halides, carbonyls and RuO₄), all four methods put the way from the gaseous precursor to the film too far uphill, by a mean 1.6 to 1.9 eV a molecule (47% to 57% of the mean size). Their spread doesn't show this error, and how it's shared among the steps is unknown."], "members": [{"member": "W(110)", "rev-vdW-DF2": -0.52, "r²SCAN+rVV10": -0.63, "optB88-vdW": -0.66, "RPBE": -0.51}, {"member": "tetragonal WSi₂(112)", "rev-vdW-DF2": -0.8, "r²SCAN+rVV10": -0.91, "optB88-vdW": -0.88, "RPBE": -0.83}], "agreement": {"margin": 0.05, "all methods but RPBE": {"on_each_member's_sign": {"agree": 2, "disagree": 0}, "on_each_pair's_order": {"agree": 1, "disagree": 0}}, "all methods": {"on_each_member's_sign": {"agree": 2, "disagree": 0}, "on_each_pair's_order": {"agree": 1, "disagree": 0}}, "r²SCAN+rVV10 against rev-vdW-DF2": {"on_each_member's_sign": {"agree": 2, "disagree": 0}, "on_each_pair's_order": {"agree": 1, "disagree": 0}, "mean_difference": -0.11, "mean_absolute_difference_as_percent_of_the_mean_size": 16.7, "mean_absolute_difference_in_changes_between_members_as_percent_of_their_mean_size": 0.0}, "optB88-vdW against rev-vdW-DF2": {"on_each_member's_sign": {"agree": 2, "disagree": 0}, "on_each_pair's_order": {"agree": 1, "disagree": 0}, "mean_difference": -0.11, "mean_absolute_difference_as_percent_of_the_mean_size": 16.7, "mean_absolute_difference_in_changes_between_members_as_percent_of_their_mean_size": 21.4}, "RPBE against rev-vdW-DF2": {"on_each_member's_sign": {"agree": 2, "disagree": 0}, "on_each_pair's_order": {"agree": 1, "disagree": 0}, "mean_difference": -0.01, "mean_absolute_difference_as_percent_of_the_mean_size": 3.0, "mean_absolute_difference_in_changes_between_members_as_percent_of_their_mean_size": 14.3}}}]}